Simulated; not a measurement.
{"formula": "Cu2AuZn", "space_group": "Pmm2", "property": "Bader charges", "method": {"name": "r²SCAN, with Bader's analysis of the density", "program": "our DFT code", "known_error": "In our tests on over 100 crystals, our DFT code's and VASP's mean charges of an element differed by 0.01 e in the median, and by about 0.3 e at most, in perchlorates, where our DFT code's match a calculation with all the electrons."}, "notes": ["Sites are numbered by element in the order of the structure's list, and are given only where an element's atoms differ by 0.05 e or more.", "A Bader charge is not an oxidation state: in a salt it's usually smaller, and in an alloy it also counts how the atoms share the space.", "Our own script averages the atoms' charges, and gives any maximum of the density on a bond between two like atoms of a non-metal or metalloid to those atoms.", "Electrons between the atoms, as in an electride, count as an atom's unless the density has a maximum there.", "The values leave out spin–orbit coupling."], "values": {"mean_charges_e": {"Cu": 0.07, "Au": -0.55, "Zn": 0.4}, "charges_of_unlike_sites_e": {"Cu1": 0.01, "Cu2": 0.13}, "mean_basin_volumes_Å3": {"Cu": 11.9, "Au": 18.8, "Zn": 11.6}}, "structure": {"cell": {"a": 2.792, "b": 3.492, "c": 5.56}, "sites": [["Cu", "1a", 0, 0, 0], ["Cu", "1d", 0.5, 0.5, 0.2185], ["Au", "1a", 0, 0, 0.491], ["Zn", "1d", 0.5, 0.5, 0.7675]], "relaxed_in": "r²SCAN", "starting_structure": "a calculated one from the Alexandria database"}, "ground_state": {"method": "r²SCAN", "program": "our DFT code", "energy_above_hull_meV_per_atom": 29, "magnetic_order": "none"}, "notes_on_the_results": {"notes": ["The remaining notes are on the crystal's structure and ground state.", "The crystal lies 29 meV per atom above another structure of this formula, one from Alexandria in space group P4/mmm."]}, "run_times": {"this_property": ["Our DFT code, r²SCAN single point with Bader charges (4 atoms, 3,888 k-points): 1.8 min on 4 vCPUs (Intel Xeon)."]}}